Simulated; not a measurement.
{"formula": "Li2NiP2O7", "space_group": "P2_1", "property": "refractive index and optical absorption", "method": {"name": "r²SCAN+U by independent particles, moved to HSE06's gap, without excitons, local fields, phonons or spin–orbit coupling", "program": "dft", "known_error": "We have no test on magnets, and in our tests on 54 other crystals with direct gaps over 1.2 eV, it missed the refractive index measured below the gap by 3% on average."}, "notes": ["In a magnet one shift for all transitions is crude, and those within an ion's own shell, which colour many such crystals, are missing.", "The onsets share the error of HSE06's gap. In our tests on 44 magnetic insulators of 3d metals, HSE06 missed the measured gap, mostly an edge of absorption, by 0.7 eV on average, and was usually too wide.", "Coordinates of k are in the reciprocal axes of the conventional cell.", "The remaining notes are on the crystal's structure and ground state.", "In our tests on oxides of divalent Mn or Ni, the gap in r²SCAN with a U was mostly too narrow, by up to 1.8 eV.", "r²SCAN+U can choose the wrong magnetic order, or give one to a crystal that really has none."], "values": {"refractive_index_at_long_wavelengths": 1.6, "electronic_permittivity": 2.57, "refractive_index_at_589_nm": 1.61, "refractive_index_at_589_nm_by_polarisation": {"nearly perpendicular to the ab plane": 1.61, "along b": 1.62, "at 10° from a": 1.62}, "birefringence_at_long_wavelengths": 0.014, "birefringence_at_589_nm": 0.016, "abbe_number": 70, "onset_of_direct_absorption_at_1_per_μm_eV": 5.94, "onset_above_band_gap_eV": 0.06, "onset_of_direct_absorption_at_10_per_μm_eV": 6.52, "direct_absorption_at_589_nm_per_μm": 0, "efficiency_of_an_ideal_solar_cell_0.5_μm_thick_by_direct_absorption_percent": 0.0}, "structure": {"cell": {"a": 4.927, "b": 8.147, "c": 7.068, "beta": 109.23}, "sites": [["Li", "2a", 0.1483, 0, 0.4116], ["Li", "2a", 0.3343, 0.3276, 0.8508], ["Ni", "2a", 0.2968, 0.6867, 0.7797], ["P", "2a", 0.1061, 0.9987, 0.9811], ["P", "2a", 0.2891, 0.3902, 0.4141], ["O", "2a", 0.0776, 0.4946, 0.8824], ["O", "2a", 0.1058, 0.5172, 0.2462], ["O", "2a", 0.1187, 0.2331, 0.4016], ["O", "2a", 0.2699, 0.8394, 0.9953], ["O", "2a", 0.2994, 0.1481, 0.0154], ["O", "2a", 0.3213, 0.4794, 0.6099], ["O", "2a", 0.4203, 0.8645, 0.6128]], "relaxed_in": "r²SCAN+U (U = 2.4 eV on Ni)", "starting_structure": "a calculated one from the Materials Project"}, "ground_state": {"method": "r²SCAN+U", "program": "dft", "energy_above_hull_meV_per_atom": 9, "magnetic_order": "antiferromagnetic"}, "notes_on_the_results": {"notes": ["Every transition is moved up by 1.28 eV, which makes the least direct gap 5.92 eV, as in HSE06. The band gap in HSE06 is 5.88 eV, and without phonons nothing is absorbed between the two.", "The transition across r²SCAN+U's least direct gap, at a point near k = (0.51, 0.19, −0.24), is forbidden or nearly so: its Kane energy 2|p|²/m is under 0.01 eV. No transition at that point up to 3.0 eV higher has a mean Kane energy of 1 eV.", "Some polarisation reaches 1 per μm at 5.92 eV, and at 6.09 eV all of them do, a spread of 0.17 eV. The first polarisation lies along b and the last at 51° from c, 90° apart.", "Up to 13 eV, the mean ε₂, smoothed by 0.1 eV, has peaks of 0.48 at 6.7 eV, 0.66 at 7.7 eV and 3.0 at 11.9 eV.", "The remaining notes are on the crystal's structure and ground state.", "Only estimates put some other structures of this formula higher, so one may still be lower. They rest partly on stored DFT results in the DFT code's r²SCAN+U+rVV10, shifted by a fit to the scale of the DFT code's r²SCAN+U, and partly on structures that a learned potential relaxed, and DFT didn't."]}, "run_times": {"this_property": ["HSE06 single point with band energies (24 atoms, 24 k-points, bands at 8 k-points, spin-polarised): 2.2 min on 16 vCPUs (Intel Xeon).", "r²SCAN+U single point with independent-particle optics (24 atoms, 144 k-points, 149 bands, k·p interpolation between the k-points, spin-polarised): 1.8 min on 16 vCPUs (AMD EPYC).", "r²SCAN+U single point with independent-particle optics (24 atoms, 144 k-points, 1 k-point for the optics, 52 empty bands, spin-polarised): 3.4 min on 16 vCPUs (Intel Xeon).", "Together these used 2.0 vCPU-hours."]}}